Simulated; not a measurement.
{"material": "amorphous Hf₅₈La₂₃Ta₁₉ oxide", "nominal_atomic_percent": {"Hf": 19.46, "La": 7.72, "O": 66.44, "Ta": 6.38}, "how_its_cells_were_made": "The learned potential PET-MAD-S 1.6 cooled 6 melts of about 99 atoms (starting temperature 4300 to 4500 K) at 95 to 99 K/ps, with its pressure corrected to DFT's, to 45% of their starting temperature, and then to 300 K in a few ps. VASP, in r²SCAN+rVV10 without spin, then relaxed each glass's atoms and volume at 0 K. Springs kept the hot anions from pairing. So fast a quench leaves more disorder than a real glass has, and the composition may really crystallise or unmix.", "cell": "Number 4 of 6. One cell's values scatter about the glass's.", "atoms_in_the_cell": {"Hf": 19, "La": 8, "O": 65, "Ta": 6}, "structure": {"method": "A learned potential's quench, last relaxed in r²SCAN+rVV10 by our DFT code.", "cubic_cell_side_angstrom": 10.938, "positions_angstrom": {"Hf": [[3.92, 3.8, 2.76], [0.31, 5.31, 3.64], [7.75, 5.73, 3.2], [5.19, 0.79, 1.44], [9.74, 0.58, 8.15], [6.45, 7.83, 5.34], [7.9, 2.34, 10.09], [1.49, 2.79, 8.05], [10.12, 7.12, 6.08], [5.78, 0.48, 4.47], [9.56, 4.28, 8.07], [9.06, 10.59, 4.97], [2.53, 6.4, 1.08], [7.53, 2.58, 2.41], [7.46, 5.98, 10.91], [3.72, 9.02, 6.75], [9.47, 3.02, 5.17], [4.12, 8.96, 2.43], [7.45, 9.0, 2.47]], "La": [[4.88, 1.15, 7.9], [1.77, 10.23, 9.99], [10.57, 4.41, 0.53], [1.65, 1.54, 4.71], [3.34, 5.51, 5.85], [5.08, 8.48, 9.93], [9.89, 0.3, 1.48], [4.4, 4.32, 9.64]], "O": [[9.14, 0.71, 10.07], [3.23, 7.49, 8.17], [0.77, 0.83, 8.37], [0.17, 7.27, 4.22], [8.39, 4.39, 9.86], [9.54, 9.4, 8.79], [5.88, 8.46, 7.31], [2.18, 9.78, 5.65], [8.69, 1.49, 3.85], [5.18, 4.46, 7.2], [9.87, 5.32, 5.22], [0.78, 6.12, 1.84], [0.02, 3.2, 3.9], [10.17, 1.14, 5.89], [8.32, 10.58, 6.98], [0.09, 3.69, 9.33], [2.29, 4.69, 3.89], [5.65, 6.15, 10.16], [8.08, 7.58, 3.97], [9.07, 2.62, 1.07], [9.51, 5.16, 2.58], [5.64, 8.26, 3.41], [2.33, 5.92, 10.13], [8.08, 4.06, 6.61], [10.87, 3.38, 6.76], [6.82, 0.11, 2.68], [7.26, 7.06, 1.62], [0.67, 7.98, 9.43], [8.23, 7.78, 6.64], [6.81, 1.58, 0.67], [6.06, 2.61, 9.25], [4.34, 7.58, 5.52], [3.67, 10.08, 8.54], [4.12, 5.57, 1.87], [8.78, 2.31, 8.21], [2.86, 2.39, 9.57], [5.53, 2.18, 3.03], [4.4, 2.83, 0.86], [9.54, 6.59, 10.91], [0.86, 1.27, 0.41], [2.24, 4.78, 7.86], [7.68, 3.78, 4.1], [10.41, 6.14, 7.92], [10.43, 9.19, 5.63], [4.71, 10.63, 5.99], [2.41, 8.21, 3.22], [2.79, 2.2, 6.63], [3.44, 0.36, 0.45], [0.1, 9.4, 0.49], [4.22, 10.79, 3.21], [6.56, 5.84, 5.05], [6.49, 10.32, 8.97], [7.09, 9.89, 4.89], [2.03, 4.0, 0.91], [5.54, 9.61, 1.06], [4.78, 4.09, 4.55], [6.16, 2.02, 5.81], [1.32, 7.12, 6.51], [0.69, 10.62, 3.48], [7.67, 7.8, 9.57], [2.67, 2.12, 2.65], [8.5, 9.3, 0.69], [7.09, 4.49, 1.54], [3.27, 8.24, 0.63], [9.19, 9.76, 3.16]], "Ta": [[2.48, 2.17, 0.65], [6.32, 3.98, 5.81], [9.73, 8.42, 10.47], [1.07, 9.02, 4.34], [1.53, 6.62, 8.44], [7.61, 9.09, 8.08]]}}, "density": {"method": "The volume that VASP's r²SCAN+rVV10 gave after the learned potential's quench.", "known_error": "It was 4% from the measured density (root mean square) in 45 oxide glasses and dense films.", "g_per_cm3": 8.41}, "thermal_conductivity": {"method": "Calculated by the harmonic theory of Allen and Feldman, in r²SCAN+rVV10 without spin, by our plane-wave PAW DFT code. That relaxed the cell's atoms again at its volume, to 0.003 eV/Å, and found its force constants by perturbation theory, at 500 eV and Γ. They were interpolated to 4×4×4 wavevectors, with the long-ranged forces of the Born charges. A mode's diffusivity sums its couplings to the others by the heat flux, and we gave that sum's delta function a Gaussian's standard deviation of 1.1 meV, which is four spacings of the lower half of the modes. The modes have Bose–Einstein statistics, and the structure is frozen at every temperature. Anharmonicity, the long free paths of sound waves, any electrons' heat and a film's interfaces are left out.", "known_error": "It usually reads low, and it failed its check on films. For about 55 bulk oxide glasses at room temperature, it gave a median 0.8 of the measured value, and 0.65 to 1.1 for eight in ten. About a quarter of those were measured as diffusivities, which we multiplied by our own heat capacities. For 19 oxide and nitride films the median was 0.8 too, but that range was 0.5 to 1.6, and it predicted the changes between one laboratory's films no better than assuming none. In–Zn and In–Ga–Zn oxides read 0.45 to 0.75, and no oxide of Hf or Zr could be checked. Other temperatures are nearly unchecked, and the cold values can be much lower still, as Si₃N₄'s was at 100 K.", "at_300_k_w_per_m_k": 0.795, "along_x_y_and_z_at_300_k_w_per_m_k": [0.788, 0.787, 0.81], "by_temperature_w_per_m_k": {"100 K": 0.412, "150 K": 0.557, "200 K": 0.664, "250 K": 0.741, "300 K": 0.795, "400 K": 0.862, "500 K": 0.899, "600 K": 0.921}}, "dielectric_response": {"method": "Perturbation theory in r²SCAN+rVV10 by our DFT code, on a shifted 2×2×2 mesh, with the ions' part from the harmonic modes at Γ. One soft mode can dominate that part in a cell.", "known_error": "These weren't themselves checked against measurements. In 356 oxide cells both constants were a median 2% above those of a method in VASP, whose static constant erred by about 25% against measured oxides. That one was 1.6 to 1.8 times too high for five of nine films with much La or Zr, and only 0.4 to 0.6 of the four highest measured constants, those of Nb₂O₅, SrTa₂O₆, LaLuO₃ and a bismuth borate.", "electronic_dielectric_constant": 4.35, "static_dielectric_constant": 24.3, "mean_born_charges_e": {"Hf": 4.94, "La": 4.34, "O": -2.53, "Ta": 5.96}}, "run_times": ["r²SCAN+rVV10 relaxation, perturbation theory with a field and Allen–Feldman sums in our DFT code (98 atoms): 804 s on 16 vCPUs (AMD EPYC)."]}